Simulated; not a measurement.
{"formula": "Hf2Ni3Si4", "space_group": "Cmce", "property": "surface energy and work function", "of": {"face": "(1 0 1)", "termination": "Hf, with Si at 0.31 Å beneath it as cut"}, "method": {"name": "r²SCAN on a slab", "program": "dft", "known_error": "In our r²SCAN tests, work functions were 0.2 eV too low on average and up to 0.7 (37 faces of 16 crystals), and five elements' mean surface energies within 21% of measurement; compounds' are untested."}, "notes": ["The slab has no spin, so any moment that Ni would take up at the face is left out.", "The surface stress is rough: in our test on one face of a metal, it went from 0.8 to 1.9 N/m with the mesh and the thickness.", "The cut breaks 17.2 Hf–Ni (2.81 to 3.19 Å), 17.2 Hf–Si (2.76 to 2.83 Å), 10.3 Ni–Si (2.30 to 2.36 Å), 3.4 Hf–Hf (3.30 Å), 3.4 Ni–Ni (2.57 Å) and 3.4 Si–Si (2.57 Å) bonds per nm², for the two new faces together.", "The slab is bare and stoichiometric. A learned potential (PET-OMat) chose its cut and starting positions, from which r²SCAN relaxed it. A reconstruction may have been missed, and no other thickness was tried.", "The values leave out spin–orbit coupling."], "structure": {"cell": {"a": 5.15, "b": 13.583, "c": 6.825}, "sites": [["Hf", "8f", 0, 0.1038, 0.4017], ["Ni", "4a", 0, 0, 0], ["Ni", "8e", 0.25, 0.2709, 0.25], ["Si", "8e", 0.25, 0.4381, 0.25], ["Si", "8f", 0, 0.1815, 0.022]], "relaxed_in": "r²SCAN", "starting_structure": "a calculated one from the Materials Project", "slab": {"atoms": 90, "thickness_A": 10.3, "surface_cell": {"a": 8.55, "b": 13.58, "gamma": 90.0}}}, "values": {"surface_energy_J_per_m2": 1.8, "work_function_eV": 4.45, "tensile_surface_stress_averaged_over_directions_N_per_m": 3.0, "outer_atoms_move_out_from_slab_middle_A": {"Hf": -0.15}}, "ground_state": {"method": "r²SCAN", "program": "dft", "energy_above_hull_meV_per_atom": 0, "magnetic_order": "none"}, "run_times": {"this_property": ["The learned potential PET-OMat, first guess at the structure, which DFT may not use (18 atoms): 9 s on 4 vCPUs (AMD EPYC).", "The learned potential PET-OMat, screening and relaxations of candidate slabs, 3 runs (at most 112 atoms): from 63 s (1 face) to 4.2 min (14 faces) on 16 vCPUs (AMD EPYC), summing to 6.7 min.", "r²SCAN relaxation in a fixed cell, 4 runs (cell with vacuum): from 39 s (36 atoms, 42 k-points, 5 steps) to 2.8 min (36 atoms, 49 k-points, 6 steps) on 16 vCPUs, summing to 7.8 min.", "r²SCAN single point, 8 runs: from 38 s (18 atoms, 1,210 k-points) to 2.3 min (90 atoms, 28 k-points, cell with vacuum) on 16 vCPUs (AMD EPYC), summing to 11 min.", "Together these used 6.7 vCPU-hours.", "These runs were for 4 cuts of its faces together."]}}